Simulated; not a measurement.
{"formula": "PtSnS4", "space_group": "C2/m", "property": "Seebeck coefficient against doping and temperature", "of": {"carriers": "electrons"}, "method": {"name": "Boltzmann equation at a constant relaxation time, on HSE06's bands with spin–orbit coupling, as our own script fitted them to its levels and r²SCAN's", "program": "The DFT code and BoltzTraP2 26.3.1", "known_error": "In our only tests with gaps over 1 eV in r²SCAN, on three oxides and TiCoSb, whose gaps reach 2.2 eV, it fell short of all 14 measured coefficients, typically by a third."}, "notes": ["BoltzTraP2 interpolated the bands from 614 k-points that symmetry leaves distinct, and misses further points near the edges by about 1 meV.", "Each mass is that of one parabolic band with as many electrons and the same conductivity or Seebeck coefficient.", "The values without an axis are for grains of all orientations side by side. In so low a symmetry the axes are the conductivity's principal ones, which are found anew at each doping and temperature.", "While one sign of carrier conducts, the coefficient depends on how the relaxation time changes with energy, and not on its length. The second set of values has scattering in proportion to the density of states, which in doped crystals missed measurements by more, nearly always falling short, and sometimes had the wrong sign.", "Doping only moves the Fermi level in the static crystal's bands, which is crude at 10²¹ per cm³. Phonon drag and polarons are left out, and whether the crystal can be so doped or so heated isn't calculated.", "The remaining notes are on the crystal's structure and ground state.", "The gap in r²SCAN+rVV10 is typically 20 to 30% too narrow, by our tests."], "caution": "Some of these results are doubtful; see the notes after them.", "values": {"net_doping_per_cm3": [1e+18, 1e+19, 1e+20, 1e+21], "seebeck_coefficient_microvolt_per_K": {"300 K": [-614, -417, -231, -97], "600 K": [-726, -528, -333, -154], "900 K": [-774, -576, -378, -186]}, "seebeck_coefficient_with_scattering_by_density_of_states_microvolt_per_K": {"300 K": [-532, -335, -150, -39], "600 K": [-642, -444, -250, -92], "900 K": [-708, -509, -314, -136]}, "seebeck_coefficient_by_axis_microvolt_per_K": {"best conducting": {"300 K": [-621, -424, -239, -107], "600 K": [-737, -539, -344, -163], "900 K": [-781, -582, -385, -191]}, "second": {"300 K": [-602, -405, -220, -84], "600 K": [-709, -511, -315, -137], "900 K": [-762, -564, -366, -178]}, "third": {"300 K": [-606, -408, -220, -72], "600 K": [-702, -504, -308, -129], "900 K": [-754, -556, -358, -170]}}, "conductivity_over_relaxation_time_1e18_per_ohm_m_s": {"300 K": [0.038, 0.38, 3.7, 31], "600 K": [0.031, 0.31, 3.0, 27], "900 K": [0.025, 0.25, 2.5, 23]}, "conductivity_over_relaxation_time_by_axis_1e18_per_ohm_m_s": {"best conducting": {"300 K": [0.069, 0.69, 6.8, 61], "600 K": [0.06, 0.6, 5.9, 55], "900 K": [0.051, 0.51, 5.1, 47]}, "second": {"300 K": [0.029, 0.29, 2.8, 21], "600 K": [0.021, 0.21, 2.0, 17], "900 K": [0.016, 0.16, 1.6, 14]}, "third": {"300 K": [0.016, 0.16, 1.6, 11], "600 K": [0.011, 0.11, 1.1, 8.4], "900 K": [0.0084, 0.084, 0.82, 6.9]}}, "fermi_level_above_the_conduction_band_bottom_eV": {"300 K": [-0.12, -0.06, 0.01, 0.11], "600 K": [-0.3, -0.18, -0.06, 0.08], "900 K": [-0.52, -0.34, -0.16, 0.04]}, "conductivity_mass_in_electron_masses": {"300 K": [0.73, 0.74, 0.76, 0.91], "600 K": [0.92, 0.92, 0.93, 1.1], "900 K": [1.1, 1.1, 1.1, 1.2]}, "seebeck_mass_in_electron_masses": {"300 K": [2.5, 2.6, 2.7, 3.5], "600 K": [3.0, 3.0, 3.1, 3.2], "900 K": [2.9, 2.9, 2.9, 2.8]}, "highest_power_factor_over_relaxation_time_1e10_W_per_m_K2_s": {"300 K": 30, "600 K": 63, "900 K": 78}, "doping_at_that_power_factor_per_cm3": {"300 K": 7e+20, "600 K": 9e+20, "900 K": 1e+21}, "seebeck_coefficient_at_that_power_factor_microvolt_per_K": {"300 K": -113, "600 K": -162, "900 K": -186}, "gap_of_these_bands_eV": 1.99}, "structure": {"cell": {"a": 11.412, "b": 3.605, "c": 6.221, "beta": 100.86}, "sites": [["Pt", "2a", 0, 0, 0], ["Sn", "2d", 0, 0.5, 0.5], ["S", "4i", 0.1247, 0, 0.3552], ["S", "4i", 0.3841, 0, 0.1063]], "relaxed_in": "r²SCAN+rVV10", "starting_structure": "a calculated one from the Alexandria database"}, "ground_state": {"method": "r²SCAN+rVV10", "program": "dft", "energy_above_hull_meV_per_atom": 3, "magnetic_order": "none"}, "notes_on_the_results": {"notes": ["The bands are r²SCAN's, corrected by a fit to HSE06's own levels at 61 k-points. Near the edges the fit misses a point that is left out of it by about 6 meV, on average.", "The bands have a gap of 1.99 eV, against a gap of 1.44 eV in r²SCAN with spin–orbit coupling.", "Within 0.3 eV of their bottom, the conduction bands have minima at a point near k = (0.56, 0.22, 0.2) (4 valleys), at a point near k = (0.26, 0.24, −0.27) (4 valleys, 0.08 eV higher), at the zone-boundary point k = (0.5, 0.5, −0.5) (2 valleys, 0.21 eV higher) and at a point near k = (0.72, 0, −0.4) (2 valleys, 0.28 eV higher). Here k is in the reciprocal axes of the conventional cell. Valleys with a barrier of under 15 meV between them count as one.", "The highest power factor is sought among the dopings of 10¹⁷ to 10²¹ per cm³ that give the coefficient the carriers' own sign, and leave the Fermi level within 0.5 eV of the gap. At 900 K it is still rising at one of those limits."]}, "run_times": {"this_property": ["r²SCAN single point, 2 runs (6 atoms): 7 s (80 k-points) and 14 s (300 k-points) on 4 vCPUs (AMD EPYC).", "r²SCAN single point with band energies, 3 runs (6 atoms, 80 k-points): from 10 s (bands at 15 k-points) to 16 s (bands at 142 k-points) on 4 vCPUs (AMD EPYC), summing to 38 s.", "r²SCAN+SOC single point with band energies, 8 runs (6 atoms, 80 k-points): from 4 s (bands at 25 k-points) to 26 s (bands at 151 k-points) on 16 vCPUs, summing to 91 s.", "Gaussian-process model of a hybrid's correction to the bands, 3 runs: 2 s each on 4 vCPUs (AMD EPYC), summing to 6 s.", "HSE06+SOC single point with band energies, 2 runs (6 atoms, 72 k-points, light settings): 33 s (bands at 16 k-points) and 93 s (bands at 20 k-points) on 16 vCPUs.", "BoltzTraP2, band interpolation and Boltzmann transport (6 atoms, 8 bands, 614 irreducible k-points): 13 s on 4 vCPUs (AMD EPYC).", "BoltzTraP2, band interpolation and search for valleys (6 atoms, 8 bands, 614 irreducible k-points): 8 s on 4 vCPUs (AMD EPYC).", "Together these used 64 vCPU-minutes."]}}